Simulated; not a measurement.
{"formula": "V2ZnAl", "space_group": "P4/mmm", "property": "magnetic moments under pressure", "method": {"name": "r²SCAN, from cells of slightly less and more volume with the shape and atoms relaxed, at 0 K", "program": "dft", "known_error": "In our tests of r²SCAN on three strongly magnetic metals, the net moment's fall with pressure was within 12% of the measured one in two of them, but three times too small in YFe₂, and in 29 crystals whose d ln m/d ln V was 1 or more, another meta-GGA found no magnetic order in half, and typically differed by a factor of two in the rest."}, "notes": ["r²SCAN can give V, Cr or Mn moments that are too large, or that the real metal lacks, and may then make it far too soft. In one test, on ten metals in which a third or more of the atoms were of those elements and had at least 1 μB, three bulk moduli were 24 to 43% below the measured ones, and the rest within 18%.", "The remaining notes are on the crystal's structure and ground state.", "r²SCAN can give a metal moments that are too large, or that the real one lacks, and can choose the wrong order.", "r²SCAN's large moments on V made several metals' volumes over 5% too large in our tests."], "caution": "Some of these results are doubtful; see the notes after them.", "values": {"log_moment_slope_with_log_volume": 1.86, "hydrostatic_bulk_modulus_GPa": 118}, "structure": {"cell": {"a": 3.736, "c": 4.069}, "sites": [["V", "2e", 0, 0.5, 0.5], ["Zn", "1a", 0, 0, 0], ["Al", "1c", 0.5, 0.5, 0]], "relaxed_in": "r²SCAN", "starting_structure": "a calculated one from the Alexandria database"}, "ground_state": {"method": "r²SCAN", "program": "dft", "energy_above_hull_meV_per_atom": 0, "magnetic_order": "antiferromagnetic"}, "notes_on_the_results": {"notes": ["With 2% less and more volume (steps of 0.02 in ln V), and the shape and atoms relaxed, in the same magnetic order, the pressure changes by +2.47 and −2.26 GPa, which is a bulk modulus of 118 GPa. Each 1% of volume changes a by 0.39% and c by 0.23%.", "The integral of the spin density's size, which is 1.01 μB per atom, changes by −3.78% when squeezed and by +3.66% when stretched, so d ln m/d ln V is 1.86.", "In this method a strain lowers the structure's energy, so it is mechanically unstable, and these results are for it with its symmetry kept."]}, "run_times": {"this_property": ["r²SCAN relaxation in a fixed cell, 5 runs (8 atoms, 768 k-points, spin-polarised, 1 step): 9 to 11 s each on 16 vCPUs (AMD EPYC), summing to 49 s."]}}